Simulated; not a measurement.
{"formula": "Ba2PtAgN", "space_group": "P4/mmm", "property": "Bader charges", "method": {"name": "r²SCAN+rVV10, with Bader's analysis of the density", "program": "our DFT code", "known_error": "In our tests on over 100 crystals, our DFT code's and VASP's mean charges of an element differed by 0.01 e in the median, and by about 0.3 e at most, in perchlorates, where our DFT code's match a calculation with all the electrons."}, "notes": ["A Bader charge is not an oxidation state: in a salt it's usually smaller, and in an alloy it also counts how the atoms share the space.", "Our own script averages the atoms' charges, and gives any maximum of the density on a bond between two like atoms of a non-metal or metalloid to those atoms.", "Electrons between the atoms, as in an electride, count as an atom's unless the density has a maximum there.", "The values leave out spin–orbit coupling."], "structure": {"cell": {"a": 5.75, "c": 3.829}, "sites": [["Ba", "2e", 0, 0.5, 0.5], ["Pt", "1a", 0, 0, 0], ["Ag", "1c", 0.5, 0.5, 0], ["N", "1b", 0, 0, 0.5]], "relaxed_in": "r²SCAN+rVV10", "starting_structure": "a calculated one from the Alexandria database"}, "values": {"mean_charges_e": {"Ba": 1.24, "Pt": -0.33, "Ag": -0.92, "N": -1.24}, "mean_basin_volumes_Å3": {"Ba": 26.5, "Pt": 27.6, "Ag": 33.4, "N": 12.5}}, "ground_state": {"method": "r²SCAN+rVV10", "program": "our DFT code", "energy_above_hull_meV_per_atom": 71, "magnetic_order": "none"}, "run_times": {"this_property": ["Our DFT code, r²SCAN+rVV10 single point with Bader charges (5 atoms, 648 k-points): 24 s on 4 vCPUs (Intel Xeon)."]}}